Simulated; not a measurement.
{"formula": "Ca3Al3NbSi2O14", "space_group": "P321", "property": "Pockels effect", "method": {"name": "r²SCAN perturbation theory for χ⁽²⁾, the Raman tensors, the Born charges and the vibrations at Γ, in a clamped cell at 0 K and at low optical frequency", "program": "The DFT code, with our own scripts for combining those by Veithen, Gonze and Ghosez's formula", "known_error": "In our tests on ten bulk crystals with gaps over 1.5 eV in r²SCAN, a main entry was typically 16% from the measured one and 0.6 to 1.3 times it, but three or four times off against films of AlN and GaN, and other entries were rougher."}, "notes": ["r is in Voigt's notation, with x along a and z along c. Symmetry gives the entries that aren't listed, and all change sign in the inverted crystal.", "Each largest value is over all polarisations of the light and directions of the field. The field's sense, which isn't given, is the one that makes r positive, and its parts' signs follow that.", "A field E changes the refractive index n by −n³rE/2.", "A direction in square brackets is a lattice vector's.", "The remaining notes are on the crystal's structure and ground state.", "In a wide-gap oxide of Ti, V, Nb, Ta, Mo or W, the gap in r²SCAN is typically 0 to 15% below the measured edge of absorption, by our tests."], "structure": {"cell": {"a": 8.011, "c": 4.911}, "sites": [["Ca", "3e", 0.4232, 0, 0], ["Al", "3f", 0.7435, 0, 0.5], ["Nb", "1a", 0, 0, 0], ["Si", "2d", "1/3", "2/3", 0.4558], ["O", "2d", "1/3", "2/3", 0.7812], ["O", "6g", 0.0905, 0.2269, 0.7579], ["O", "6g", 0.155, 0.6835, 0.3197]], "relaxed_in": "r²SCAN", "starting_structure": "a calculated one from the Materials Cloud three-dimensional crystals database, as copied in the data set Massive Atomic Diversity"}, "values": {"largest_r_pm_per_V": 0.83, "largest_n3r_pm_per_V": 4.55, "largest_n3r_over_the_permittivity_along_the_field_pm_per_V": 0.32, "of_the_largest_r": {"light_polarised": "at θ = 74° from z and φ = −30° from x", "field": "along [110]", "electrons_part_pm_per_V": 0.32, "ions_part_pm_per_V": 0.51, "clamped_permittivity_along_the_field": 14.0, "vibrations_that_give_most": [{"frequency_cm-1": 161, "part_pm_per_V": -0.62, "kinetic_energy": "39% on O, 37% on Ca and 15% on Nb"}, {"frequency_cm-1": 105, "part_pm_per_V": 0.52, "kinetic_energy": "79% on Ca and 14% on O"}]}, "r_pm_per_V": {"r11": 0.76, "r41": -0.23}, "electrons_parts_pm_per_V": {"r11": 0.34, "r41": 0.0}, "ions_parts_pm_per_V": {"r11": 0.42, "r41": -0.23}, "refractive_indices_for_light_polarised": {"across c": 1.76, "along c": 1.811}}, "ground_state": {"method": "r²SCAN", "program": "dft", "energy_above_hull_meV_per_atom": 17, "magnetic_order": "none"}, "notes_on_the_results": {"notes": ["The electrons' response keeps r²SCAN's own gap, which is about 4.5 eV on its k-mesh, though a mesh can miss the band edges. The cell is clamped, as above its acoustic resonances, so the part that a piezoelectric strain adds is left out.", "The product n³r is largest for about the same light and field as r.", "The ratio of n³r to the clamped permittivity along the field is largest for about the same light and field as r."]}, "run_times": {"this_property": ["r²SCAN DFPT Raman tensors and χ⁽²⁾ with their ground state (23 atoms, 16 k-points, 36-point k-mesh for the density and further k-points of its own for the field's response): 89 s on 16 vCPUs (AMD EPYC).", "r²SCAN DFPT Γ-point phonons, permittivity and Born charges with their ground state (23 atoms, 36 k-points, further k-points of its own for the field's response): 42 s on 16 vCPUs (AMD EPYC).", "Together these used 35 vCPU-minutes."]}}